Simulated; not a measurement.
{"material": "amorphous SiO₂/largely crystalline HfO₂ with an oxide layer of 50% Mg and 50% Ti", "family": "dipole layers between amorphous silica and largely crystalline hafnia", "design": {"dopant": "Mg", "codopant": "Ti", "share": 50}, "added_cations_1e14_per_cm2": {"Mg": 3.63, "Ti": 3.63}, "method": "Learned potentials made this structure. NEP89 quenched the two films, and PET-MAD relaxed them, and then, with every mass set to 25 u, melted the middle of the stack at 5000 K, held it at 3200 K for 4.5 ps, cooled it to 1400 K in 9 ps and then to 100 K, and relaxed it. r²SCAN at 500 eV (PAW, Γ point, dipole correction) then relaxed it for up to 12 steps, towards 0.12 eV/Å. Atoms tagged 0 stayed where the potentials put them, and those tagged 2 moved as one body. The undoped stacks' and crystalline oxides' values were calculated beforehand in the DFT code, with the same PAW files. A threshold shift is the vacuum step of a blank, which is the same stack with a layer of HfO₂, less this stack's.", "check_against_measurements": "This method missed its check: for six elements, differences between mean shifts were 0.32 V off, where 0.25 was allowed and predicting no change gives 0.44. That supports a large change's direction, and not its size. The other quantities are unchecked. Measured with Ti alone, in other stacks: about +0.25 V for 1 nm of its oxide (Maeng et al., Applied Physics Letters 96, 082905, 2010).", "limits": "There is no silicon channel, gate metal or fixed charge, and the layer was put at the interface by hand. The potentials have no explicit long-range electrostatics. PET-MAD's energies favour large dipoles more than r²SCAN's do, so it probably exaggerates differences between layers. The slab's free faces can set its gap. The melt's height is fixed by an assumed volume for each oxide, which the added thickness mostly repeats.", "note": "This is one small glass. Its step scatters from glass to glass by 0.6 to 1.2 V, depending on the layer, so only the mean of many is a prediction. A state's shares are as the DFT code divides it among the atoms, and another division would give other shares.", "zero_of_the_shifts": "The blank only adds HfO₂ to HfO₂, which should shift nothing, yet its vacuum step lies 0.26 ± 0.05 V from that of the stack with no layer, for an unknown cause. So the zero of these shifts is unsure by about that much, and those from the blank were mostly more negative than the measured ones. This layer's mean shift is negative from the blank and positive from the stack with no layer, so the calculation doesn't show which way it moves a threshold.", "threshold_shift_of_all_cells_V": {"mean": -0.203, "standard_error": 0.084, "cells": 128, "mean_from_the_stack_with_no_layer": 0.062}, "r2SCAN": {"vacuum_step_hafnia_less_silica_eV": -0.788, "slab_gap_eV": 2.626, "highest_filled_state_shares": {"O": 0.96, "Si": 0.0, "Hf": 0.04, "Ti": 0.0, "Mg": 0.0}, "lowest_empty_state_shares": {"O": 0.21, "Si": 0.01, "Hf": 0.01, "Ti": 0.76, "Mg": 0.01}, "threshold_shift_V": -0.856, "largest_force_left_eV_per_angstrom": 0.105, "dopants": {"Mg": {"effective_coordination_number": 4.07, "oxygen_bond_angstrom": 2.004, "share_of_its_oxygens_on_Si": 0.5, "share_of_its_oxygens_on_Hf": 0.62}, "Ti": {"effective_coordination_number": 4.24, "oxygen_bond_angstrom": 1.862, "share_of_its_oxygens_on_Si": 0.39, "share_of_its_oxygens_on_Hf": 0.67}}, "Si_O_Si_bridges": 41, "oxygens_on_one_Si": 14, "O_O_bonds": 0}, "structure_from_the_learned_potentials": {"cell_angstrom": [10.5, 10.5, 29.0], "elements": "O O O O O O Si Si Si O O O Si O Si Si Si Si O O O O O Si O O O Si O O Si O O O Si O O O Si O O Si O O O O O Si Si O Si O O O O O Si O O Si O Si O Si Si Si O O Si O O O O Hf Hf O Hf Hf O O Hf O O O Hf O O O O O O O Hf O Hf O O O O O Hf Hf O O O Hf Hf Hf O Hf O Hf O O O Hf O Hf O O O O O Hf O O O O O Hf O O Hf O Hf O O O Hf O O Hf Hf O O O Ti O Mg O Ti O Mg Mg O Ti O O Ti O O O O Mg", "tags": "11001100000011010001100001110101101101101100000100001011100001010101011112222112122221212122212121222122211211112112121221211112221211111111221211111111111111111111", "positions_angstrom": [[10.138, 10.053, 12.693], [3.455, 5.535, 10.996], [2.245, 6.961, 6.235], [9.739, 0.756, 5.448], [0.529, 1.474, 11.273], [6.328, 9.765, 10.722], [4.377, 3.445, 7.016], [8.325, 4.834, 6.796], [2.793, 5.748, 7.163], [3.972, 4.904, 6.384], [1.731, 2.239, 9.086], [9.006, 8.667, 5.776], [5.429, 8.658, 11.52], [4.131, 0.47, 10.374], [6.05, 4.673, 9.024], [7.514, 7.522, 13.329], [5.438, 9.182, 6.852], [8.047, 7.608, 6.573], [8.058, 1.578, 7.219], [1.407, 3.955, 11.126], [4.255, 7.99, 10.622], [2.16, 9.079, 7.985], [0.265, 2.458, 7.025], [9.608, 6.411, 8.807], [4.755, 3.789, 8.576], [7.171, 4.082, 10.08], [0.154, 8.015, 14.668], [0.712, 10.396, 11.508], [3.973, 8.956, 6.177], [8.849, 4.104, 12.234], [6.451, 1.424, 7.097], [2.195, 4.658, 16.064], [1.307, 6.5, 12.111], [10.213, 9.863, 7.655], [8.71, 4.299, 10.672], [9.734, 3.239, 9.885], [1.187, 9.284, 5.578], [5.606, 6.084, 9.622], [2.184, 5.134, 11.893], [9.506, 5.06, 7.909], [9.269, 5.833, 10.273], [4.232, 7.051, 15.911], [5.422, 9.258, 8.495], [1.712, 4.614, 7.635], [3.032, 2.526, 6.902], [6.487, 8.022, 6.446], [5.645, 2.652, 6.384], [4.093, 6.544, 9.907], [9.346, 2.083, 6.359], [3.34, 6.514, 8.476], [2.411, 8.58, 6.449], [6.914, 4.845, 7.643], [7.322, 6.27, 14.334], [8.411, 7.38, 8.182], [0.548, 9.52, 10.137], [7.566, 9.019, 14.046], [0.715, 2.744, 10.31], [0.404, 7.352, 8.579], [8.251, 6.157, 5.859], [1.647, 2.975, 7.657], [6.047, 0.08, 6.293], [3.709, 0.381, 11.955], [5.942, 1.275, 8.629], [1.522, 4.393, 14.634], [10.173, 9.781, 6.034], [5.456, 0.012, 9.528], [8.738, 3.546, 5.875], [8.919, 7.301, 12.585], [0.667, 8.96, 8.599], [2.567, 4.552, 13.384], [2.224, 10.207, 12.083], [5.854, 0.811, 16.118], [9.058, 6.855, 19.399], [2.072, 4.383, 22.02], [9.069, 4.377, 22.026], [0.32, 0.242, 21.728], [0.325, 6.967, 23.121], [7.298, 8.15, 19.42], [5.624, 9.297, 19.948], [7.323, 5.492, 21.741], [9.313, 10.314, 17.859], [7.323, 0.243, 21.735], [5.574, 5.823, 23.552], [0.304, 2.964, 21.537], [3.821, 1.714, 23.121], [7.618, 9.013, 17.685], [2.07, 0.574, 23.538], [5.272, 1.675, 18.9], [5.569, 3.011, 23.505], [5.643, 6.952, 19.045], [2.08, 8.267, 23.484], [3.839, 8.216, 21.532], [0.316, 1.715, 23.12], [6.195, 3.345, 14.944], [3.83, 6.969, 23.12], [5.213, 5.754, 16.115], [9.076, 8.264, 23.498], [7.616, 5.806, 17.182], [2.076, 5.827, 23.544], [2.064, 3.014, 23.487], [5.575, 9.629, 22.016], [0.467, 7.947, 19.434], [9.072, 0.569, 23.546], [3.824, 0.243, 21.726], [5.58, 8.265, 23.496], [7.509, 2.012, 16.07], [7.146, 2.669, 19.376], [5.575, 4.378, 22.028], [3.297, 7.186, 17.308], [3.751, 3.009, 19.509], [0.441, 6.532, 17.699], [5.728, 5.226, 18.084], [5.566, 0.568, 23.543], [8.58, 0.018, 15.89], [2.186, 4.235, 19.893], [7.319, 1.715, 23.128], [0.161, 5.253, 14.259], [9.071, 9.628, 22.019], [0.844, 2.903, 14.776], [9.078, 5.821, 23.55], [3.829, 2.964, 21.539], [2.074, 9.33, 19.913], [3.827, 5.491, 21.736], [1.464, 2.428, 16.777], [6.714, 3.475, 17.504], [8.619, 4.083, 19.596], [8.587, 3.824, 15.643], [9.062, 3.012, 23.503], [7.317, 2.962, 21.542], [2.073, 9.633, 22.012], [9.142, 9.489, 19.793], [0.321, 5.49, 21.735], [3.797, 8.381, 19.341], [2.708, 1.767, 18.381], [2.068, 5.339, 18.148], [0.477, 3.962, 17.837], [6.285, 7.549, 12.281], [2.304, 9.758, 15.435], [1.506, 8.229, 16.116], [5.645, 4.112, 19.885], [0.319, 8.214, 21.535], [7.327, 6.969, 23.127], [9.328, 5.249, 18.128], [7.329, 8.213, 21.537], [5.132, 8.338, 15.511], [0.113, 1.147, 17.126], [4.282, 0.921, 17.415], [3.911, 4.396, 18.018], [3.674, 9.059, 14.296], [3.368, 1.876, 16.028], [10.488, 6.829, 13.324], [2.212, 6.87, 19.534], [6.686, 9.392, 16.0], [9.49, 3.363, 13.858], [4.024, 1.596, 12.886], [7.073, 4.898, 15.483], [2.999, 7.196, 14.842], [8.389, 1.568, 14.008], [8.916, 10.374, 14.045], [0.41, 9.033, 17.7], [4.585, 9.563, 12.622], [8.08, 1.449, 18.091], [3.975, 9.75, 17.848], [4.557, 2.297, 14.561]]}, "structure_after_r2SCAN": {"cell_angstrom": [10.5, 10.5, 29.0], "elements": "O O O O O O Si Si Si O O O Si O Si Si Si Si O O O O O Si O O O Si O O Si O O O Si O O O Si O O Si O O O O O Si Si O Si O O O O O Si O O Si O Si O Si Si Si O O Si O O O O Hf Hf O Hf Hf O O Hf O O O Hf O O O O O O O Hf O Hf O O O O O Hf Hf O O O Hf Hf Hf O Hf O Hf O O O Hf O Hf O O O O O Hf O O O O O Hf O O Hf O Hf O O O Hf O O Hf Hf O O O Ti O Mg O Ti O Mg Mg O Ti O O Ti O O O O Mg", "tags": "11001100000011010001100001110101101101101100000100001011100001010101011112222112122221212122212121222122211211112112121221211112221211111111221211111111111111111111", "positions_angstrom": [[10.14, 9.972, 12.653], [3.463, 5.514, 10.972], [2.245, 6.961, 6.235], [9.739, 0.756, 5.448], [0.48, 1.453, 11.257], [6.297, 9.759, 10.73], [4.377, 3.445, 7.016], [8.325, 4.834, 6.796], [2.793, 5.748, 7.163], [3.972, 4.904, 6.384], [1.731, 2.239, 9.086], [9.006, 8.667, 5.776], [5.356, 8.655, 11.492], [4.093, 0.438, 10.314], [6.05, 4.673, 9.024], [7.452, 7.476, 13.143], [5.438, 9.182, 6.852], [8.047, 7.608, 6.573], [8.058, 1.578, 7.219], [1.365, 3.951, 11.011], [4.184, 8.006, 10.578], [2.16, 9.079, 7.985], [0.265, 2.458, 7.025], [9.608, 6.411, 8.807], [4.755, 3.789, 8.576], [7.159, 4.086, 10.096], [-0.033, 7.572, 14.442], [0.701, 10.375, 11.495], [3.973, 8.956, 6.177], [8.893, 4.23, 12.24], [6.451, 1.424, 7.097], [2.244, 4.354, 15.864], [1.23, 6.373, 12.056], [10.213, 9.863, 7.655], [8.701, 4.299, 10.656], [9.669, 3.184, 9.89], [1.187, 9.284, 5.578], [5.606, 6.091, 9.608], [2.18, 5.066, 11.825], [9.506, 5.06, 7.909], [9.294, 5.807, 10.256], [4.185, 6.81, 15.692], [5.422, 9.258, 8.495], [1.712, 4.614, 7.635], [3.032, 2.526, 6.902], [6.487, 8.022, 6.446], [5.645, 2.652, 6.384], [4.09, 6.54, 9.899], [9.346, 2.083, 6.359], [3.34, 6.514, 8.476], [2.411, 8.58, 6.449], [6.914, 4.845, 7.643], [7.421, 6.226, 14.178], [8.411, 7.38, 8.182], [0.54, 9.518, 10.122], [7.437, 8.971, 13.842], [0.673, 2.708, 10.28], [0.404, 7.352, 8.579], [8.251, 6.157, 5.859], [1.647, 2.975, 7.657], [6.047, 0.08, 6.293], [3.686, 0.39, 11.902], [5.942, 1.275, 8.629], [1.538, 4.107, 14.458], [10.173, 9.781, 6.034], [5.446, 0.009, 9.52], [8.738, 3.546, 5.875], [8.801, 7.328, 12.308], [0.667, 8.96, 8.599], [2.591, 4.367, 13.238], [2.21, 10.216, 12.057], [5.887, 0.648, 15.901], [9.004, 6.507, 19.069], [2.042, 4.027, 21.76], [9.039, 4.021, 21.766], [0.29, -0.115, 21.468], [0.296, 6.61, 22.861], [7.262, 7.82, 19.148], [5.59, 8.971, 19.686], [7.294, 5.136, 21.481], [9.27, 9.986, 17.638], [7.294, -0.113, 21.475], [5.545, 5.467, 23.292], [0.275, 2.607, 21.277], [3.792, 1.357, 22.861], [7.567, 8.739, 17.419], [2.041, 0.217, 23.278], [5.278, 1.371, 18.652], [5.539, 2.655, 23.245], [5.583, 6.629, 18.834], [2.051, 7.91, 23.224], [3.81, 7.859, 21.272], [0.287, 1.359, 22.86], [6.281, 3.221, 14.766], [3.8, 6.612, 22.86], [5.189, 5.521, 15.864], [9.046, 7.908, 23.238], [7.496, 5.604, 16.99], [2.046, 5.47, 23.284], [2.034, 2.657, 23.227], [5.546, 9.272, 21.756], [0.379, 7.563, 19.174], [9.042, 0.212, 23.286], [3.795, -0.113, 21.466], [5.55, 7.909, 23.236], [7.519, 1.846, 15.933], [7.141, 2.359, 19.175], [5.545, 4.021, 21.769], [3.268, 6.892, 17.094], [3.741, 2.677, 19.264], [0.387, 6.136, 17.389], [5.664, 4.928, 17.869], [5.537, 0.212, 23.284], [8.561, -0.172, 15.679], [2.16, 3.868, 19.639], [7.29, 1.358, 22.868], [0.168, 4.938, 14.124], [9.041, 9.271, 21.759], [0.87, 2.604, 14.56], [9.049, 5.465, 23.29], [3.8, 2.608, 21.28], [2.037, 8.991, 19.635], [3.798, 5.134, 21.476], [1.46, 2.039, 16.539], [6.715, 3.209, 17.344], [8.62, 3.766, 19.32], [8.646, 3.749, 15.65], [9.033, 2.655, 23.244], [7.288, 2.605, 21.283], [2.044, 9.276, 21.752], [9.086, 9.14, 19.55], [0.292, 5.133, 21.475], [3.743, 8.064, 19.074], [2.713, 1.43, 18.13], [2.029, 4.978, 17.915], [0.474, 3.578, 17.571], [6.128, 7.456, 12.213], [2.041, 9.411, 15.23], [1.352, 7.806, 15.852], [5.611, 3.799, 19.649], [0.29, 7.858, 21.275], [7.298, 6.612, 22.867], [9.28, 4.839, 17.754], [7.3, 7.856, 21.278], [5.05, 8.125, 15.3], [0.102, 0.792, 16.9], [4.284, 0.622, 17.183], [3.885, 4.055, 17.767], [3.525, 8.863, 14.159], [3.37, 1.516, 15.761], [10.227, 6.445, 13.083], [2.124, 6.52, 19.274], [6.598, 9.208, 15.776], [9.509, 3.23, 13.792], [4.035, 1.658, 12.732], [7.08, 4.814, 15.284], [2.949, 6.926, 14.625], [8.352, 1.522, 13.886], [8.815, 10.3, 13.874], [0.298, 8.643, 17.445], [4.532, 9.567, 12.595], [8.095, 1.164, 17.899], [3.994, 9.445, 17.576], [4.612, 2.202, 14.443]]}, "run_times": ["melt and quench of 2 cells with the learned potential PET-MAD, 64 runs (164 atoms): 3,174 to 5,339 s each on 4 vCPUs (AMD EPYC, Intel Xeon).", "r²SCAN relaxation, 128 runs (164 atoms): 105 to 850 s each on 16 vCPUs (AMD EPYC, Intel Xeon).", "HSE06 single point, 4 runs (164 atoms): 424 to 1,184 s each on 16 vCPUs (AMD EPYC, Intel Xeon)."]}